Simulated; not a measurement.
{"title": "A matched pair for the selective deposition of Ru: Ru(C₆H₆)(chd), with SiMe₃(NMe₂) as the inhibitor, on Ru(0001) and on SiOCH", "precursor": "Ru(C₆H₆)(chd) [(benzene)(1,3-cyclohexadiene)ruthenium]", "inhibitor": "SiMe₃(NMe₂) [(dimethylamino)trimethylsilane]", "co-reactant": "H₂ [hydrogen]", "series": ["Selective deposition: each precursor, after SiMe₃(NMe₂) [(dimethylamino)trimethylsilane], on two surfaces. The first is bare Ru(0001), and the second is methylated amorphous SiO₂ (a model of SiOCH), with 2.8 Si–CH₃ and 1.4 OH per nm²", "Selective deposition: Ru(C₆H₆)(chd) [(benzene)(1,3-cyclohexadiene)ruthenium], after each inhibitor, on two surfaces. The first is bare Ru(0001), and the second is methylated amorphous SiO₂ (a model of SiOCH), with 2.8 Si–CH₃ and 1.4 OH per nm²"], "method": "Plane-wave PAW DFT, on periodic slabs. Learned potentials quenched any glass and proposed the poses and paths, and r²SCAN+rVV10 refined the lowest, so it gives the structures, bond lengths and charges. The other functionals' energies are single points on those structures, with hybrids only where the slab has a gap. A lower pose or path may exist, and only a few sorts of first reaction were searched. On a layer those were up to three sorts at what is left of the surface, and one attack on the inhibitor.", "known_errors": "Such calculations failed our test of whether they predict a measured selectivity. A kinetic rule, which we fixed beforehand, turned their energies into a call of growth on one surface, on the other, or with no selectivity. It was right for 22 of 50 published cases (44%), where always saying “no selectivity” is right for 25. Of the 25 selective cases it got 6 and had 3 backwards, and it called 9 of the other 25 selective. Where all the functionals agreed it was right for 19 of 38. On 24 further cases it got 11, as does that same guess. This tests the slabs, the energies and that rule together, and says nothing of any one energy's accuracy. The simpler comparisons of rates that are given here weren't tested themselves, and neither they nor the methods' agreement should be read as a forecast of whether or where a film grows. Each surface is one small, ideal patch, which is taken to stay as it is. A rate is that of the most reactive site that was found, however scarce, so a face with few such sites can seem as reactive as one with many. Steps, grain boundaries, dirt, later reactions, the precursor's decomposition in the gas and the growth of nuclei are left out, so a ratio of first steps' rates isn't a film's selectivity. This method's transition states missed our check against measurements: r²SCAN+rVV10 put 18 of 19, mostly of small molecules on silicon and metals, lower against the gas than experiments do, and was off by 0.38 eV on average (76% of their mean size, or 3.7 decades in a rate at 250 °C), and rev-vdW-DF2 by 0.30 eV (59%). A second check judged r²SCAN+rVV10's mean errors by pass marks that we fixed beforehand. Its measurements are mostly of small molecules, and its desorptions mostly of weakly bound ones, near 200 K. The 55 free-energy barriers to desorption from metals were 22% off, mostly too high, which passes, but is no better than guessing one value for all (rev-vdW-DF2 was 30% off, mostly too low, and misses). Without Au and Ag r²SCAN+rVV10's error is 32%, which would miss. The 31 on bare oxides and graphite were 18% off, which passes (rev-vdW-DF2 was 29% off, and misses). The 20 prefactors of desorption were 1.5 decades off, mostly too high, which only just passes, but is no better than guessing one value for all. The 16 free-energy barriers to a first reaction on metals were 26% off, mostly too low, which misses (rev-vdW-DF2 was 26% off, mostly too low, and misses). The 14 free-energy barriers to a layer's decomposition on metals were 51% off, mostly too high, which misses, and is no better than guessing one value for all (rev-vdW-DF2 was 50% off, and misses). The worst was four times too high, in a perfect layer that left its fragments no free site, and 3 more layers gave no value. The 10 chances that a precursor reacts at a collision were 4.2 decades off, too high in 8, which misses, and is no better than guessing one value for all (rev-vdW-DF2 was 4.0 decades off, too high in 8, and misses). About half of those references are our estimates from the dose that saturates a face, whereas the calculation is for its best site. The 12 chances that H₂ or CH₄ reacts at a collision with a metal were 1.6 decades off, too high in 12, which passes (rev-vdW-DF2 was 1.0 decades off, too high in 10, and passes). The 43 full layers' densities were 27% off, which misses. On metals the outcome was right for 42 of 43 molecules that react on heating, and 18 of 27 that leave whole, which misses. Another 5 of its slowest cases hadn't ended. No rate was checked for a precursor of Mo, Ru or Hf, on a native oxide, or for any precursor on a layer. The SiOCH slab may not be in its lowest form. ", "definitions": "Energies are electronic ones, in eV, with no zero-point term. A binding energy, a top and a reaction energy count from the surface and the molecule apart, and are negative where they lie lower. A reaction's top is its highest saddle, or what stands in for one, and its products may lie higher still. Its barrier is that top above the whole molecule's bound state, as it's given. No barrier was searched between that state and the gas or a path's start, so the desorption barrier is taken as the binding's size. A reaction's values are those of the site where its path was followed, and its product may lie lower at another. A table of the fastest reaction's rates takes each method's own fastest at each temperature. But on a layer each reaction's way in from the gas was followed too, and gives the top where it's the harder step. A layer's loss counts from the intact layer, with any co-reactant apart. It's that of one of the better-held molecules, so a weaker one may go sooner, and the last ones later. A method that has no value for it is given r²SCAN+rVV10's in the fates. Those and the uptakes are a freshly dosed layer's, before any co-reactant. A star marks what is bound to the surface, and ·H a molecule or ligand that has taken up a hydrogen.", "rates": {"about": "Rates are by transition-state theory, from each named method's energies on r²SCAN+rVV10's structures, with a value for each temperature. The spread is the range of the methods' logarithms. rev-vdW-DF2 and optB88-vdW are close kin, so their agreement shows little. Gases are ideal, with their translation, rigid rotation, symmetry number and spin. Calculated vibrations are r²SCAN+rVV10's harmonic ones, of the whole molecule and of the surface's light atoms that it engages. A small imaginary one counts as real, and any under 50 cm⁻¹ is raised to that. Estimated vibrations come from a rule of ours, which turns a gas's rigid motions into soft vibrations and is fitted to calculated ones, so their prefactors are only typical ones. On 919 calculated states, most of them outside that fit, it misses the free energy's thermal part by 12% on average (about 13-fold in a rate at 280 °C), and by far more with bulky ligands, so it's shifted to match a like calculated state where there is one. For a bulky precursor that is bonded or reacting on an insulator's layer, that shift instead comes from fits of ours to how tightly its structure is held, made on about 4,000 calculated states. With each face left out in turn, they miss those states' thermal part by 5% on average (about threefold in a rate at 250 °C). They're less sure in the most crowded states, and at a top that is no saddle. On a conductor's layer the same fits are used, and are less sure, since they were made on insulators. They're corrected there by half of their mean miss on the clean face, for that precursor or else for others. Every site is taken to cover 0.2 nm², to match the calculated one, to ignore its neighbours and to trap each molecule that strikes it while it's empty. Desorption follows from that by detailed balance. “At once” marks a constant over kT/h, about 10¹³ s⁻¹, where this theory fails and no spread is given. A reaction's rate is how fast an unreacted site is converted for good, if that were its only reaction. A product can fall back until its by-product leaves, or until a further step uses it up, which is assumed to take a second. Only the time that a site spends unreacted is counted, so a rate can exceed that step's. A layer's group that leaves as a molecule counts as lost only once it's in the gas. An H atom that splits off an arriving molecule on a metal is assumed not to return. The rate includes the wait for a molecule, so it can't exceed the collisions, and methods that all reach that limit may still differ on the barrier. Tunnelling, other conformers and a weakly bound molecule's free gliding are left out, so the spread isn't the whole error. These are single steps on an ideal face, and not rates of growth.", "celsius": [150, 250, 350], "pressures_Pa": {"precursor": 10, "inhibitor": 100, "co-reactant": 100}}, "surfaces": {"Ru(0001)": {"is": "bare Ru(0001)", "work_function_eV": {"r²SCAN+rVV10": 5.15}}, "SiOCH": {"is": "methylated amorphous SiO₂ (a model of SiOCH), with 2.8 Si–CH₃ and 1.4 OH per nm²", "note": "This is one patch of 1.5 nm² of one glass, whose sites differ from each other and from other patches'. It has strained small rings, and hollows about 5 Å deep. Its methyls are all on top, where a real low-k film also has them inside, and often pores.", "slab's_band_edges_from_the_vacuum_eV": {"r²SCAN+rVV10": {"highest_filled": -7.73, "lowest_empty": -1.43}, "HSE06-D3(BJ)": {"highest_filled": -8.57, "lowest_empty": -1.24}}}}, "precursor_on_the_clean_surfaces": {"Ru(0001)": {"cell": "1.01 nm², 64 atoms before the gas, 3×3 k-points and 510 eV", "doubts": ["Some of these results are doubtful; see the notes after them."], "whole_molecule": {"shortest_distances_Å": {"its Ru to the face's Ru": 2.24, "its C to the face's Ru": 2.18}, "its_most_stretched_bond": "Ru–C, by 113%", "bader_charge_of_the_bound_molecule_e": -0.78, "binding_energy_eV": {"r²SCAN+rVV10": -4.02, "rev-vdW-DF2": -3.43, "optB88-vdW": -3.23, "spread": "0.79 eV (20%)"}, "vibrations": "calculated", "desorption": {"log10_prefactor_per_second_at_250_C": 19.8, "log10_rate_constant_per_second": {"r²SCAN+rVV10": [-29.0, -19.7, -13.3], "rev-vdW-DF2": [-21.9, -13.9, -8.5], "optB88-vdW": [-19.6, -12.0, -6.9], "spread": [9.4, 7.7, 6.4]}}}, "fastest_reaction_by_r²SCAN+rVV10_at_250_C": {"equation": "Ru(C₆H₆)(chd) → C₁₂H₁₃Ru* + H*, by C–H scission", "doubts": ["Its top is the highest structure on the lowest way through all that DFT's search calculated, and may be no true saddle.", "Some of these results are doubtful; see the notes after them."], "sort": "scission of one of its C–H bonds", "lengths_at_its_top_Å": {"C–H, parting": 1.62}, "bader_charge_of_the_gas's_atoms_at_its_end_e": -1.18, "barrier_eV": {"r²SCAN+rVV10": 0.5, "rev-vdW-DF2": 0.48, "optB88-vdW": 0.54, "spread": "0.06 eV (12%)"}, "reaction_energy_eV": {"r²SCAN+rVV10": -4.11, "rev-vdW-DF2": -3.49, "optB88-vdW": -3.22, "spread": "0.89 eV (22%)"}, "vibrations": "calculated", "log10_prefactor_per_second_at_250_C": 13.5, "notes_on_the_results": {"doubts": ["An approximate top stands in for its transition state, so its rate is rough. By r²SCAN+rVV10 at 250 °C its H could return within a second, so its rate holds only if that H is carried off.", "On its path the molecule comes near its periodic image, so the values include that contact."]}}, "log10_rate_of_the_fastest_reaction_per_site_per_second": {"r²SCAN+rVV10": [4.2, 4.2, 4.1], "rev-vdW-DF2": [4.2, 4.2, 4.1], "optB88-vdW": [4.2, 4.2, 4.1], "spread": [0.0, 0.0, 0.0]}, "other_reactions": [{"equation": "Ru(C₆H₆)(chd) → Ru(chd)* + C₆H₆*", "doubts": ["Some of these results are doubtful; see the notes after them."], "r²SCAN+rVV10": {"reaction_energy_eV": -4.12}, "notes_on_the_results": {"doubts": ["At 250 °C its product mostly falls back.", "One of its bonds parts where no saddle was located, so its saddle is that of another stage.", "On its path the molecule comes near its periodic image, so the values include that contact."]}}], "notes_on_the_results": {"doubts": ["The bound molecule comes within 2.1 Å of its periodic image, so its energy includes that contact.", "The bound molecule has a bond far longer than in the gas (Ru–C, by 113%), so it's only loosely called whole. Its binding, and the barriers that count from it, are those of a molecule that has already opened or partly come apart."]}}}, "inhibitor_on_the_clean_surfaces": {"Ru(0001)": {"cell": "1.01 nm², 64 atoms before the gas, 3×3 k-points and 510 eV", "whole_molecule": {"shortest_distances_Å": {"its N to the face's Ru": 2.35}, "its_most_stretched_bond": "Si–N, by 5%", "bader_charge_of_the_bound_molecule_e": 0.03, "binding_energy_eV": {"r²SCAN+rVV10": -1.45, "rev-vdW-DF2": -1.1, "optB88-vdW": -1.15, "spread": "0.35 eV (24%)"}, "vibrations": "calculated", "desorption": {"log10_prefactor_per_second_at_250_C": 18.7, "log10_rate_constant_per_second": {"r²SCAN+rVV10": [1.7, 5.0, 7.2], "rev-vdW-DF2": [5.9, 8.4, 10.0], "optB88-vdW": [5.3, 7.9, 9.6], "spread": [4.2, 3.4, 2.8]}}}, "fastest_reaction_by_r²SCAN+rVV10_at_250_C": {"equation": "SiMe₃(NMe₂) → C₅H₁₄NSi* + H*, by C–H scission", "doubts": ["Some of these results are doubtful; see the notes after them."], "sort": "scission of one of its C–H bonds", "lengths_at_its_top_Å": {"C–H, parting": 1.45}, "bader_charge_of_the_gas's_atoms_at_its_end_e": -0.6, "barrier_eV": {"r²SCAN+rVV10": 0.3, "rev-vdW-DF2": 0.34, "optB88-vdW": 0.47, "spread": "0.17 eV (57%)"}, "top_eV": {"r²SCAN+rVV10": -1.16, "rev-vdW-DF2": -0.77, "optB88-vdW": -0.69, "spread": "0.47 eV (41%)"}, "reaction_energy_eV": {"r²SCAN+rVV10": -2.25, "rev-vdW-DF2": -1.81, "optB88-vdW": -1.68, "spread": "0.57 eV (25%)"}, "vibrations": "calculated", "log10_prefactor_per_second_at_250_C": 12.0, "notes_on_the_results": {"doubts": ["Its reaction energy is that of a lower form of the product, to which no way was calculated."]}}, "log10_rate_of_the_fastest_reaction_per_site_per_second": {"r²SCAN+rVV10": [5.4, 5.3, 5.3], "rev-vdW-DF2": [5.4, 5.3, 5.1], "optB88-vdW": [5.4, 5.2, 4.7], "spread": [0.0, 0.1, 0.6]}, "other_reactions": [{"equation": "SiMe₃(NMe₂) → SiMe₃* + NMe₂*", "doubts": ["Some of these results are doubtful; see the notes after them."], "r²SCAN+rVV10": {"reaction_energy_eV": -2.14}, "notes_on_the_results": {"doubts": ["No path was found.", "On its path the molecule comes near its periodic image, so the values include that contact.", "Its reaction energy is that of a lower form of the product, to which no way was calculated."]}}]}, "SiOCH": {"cell": "1.45 nm², 109 atoms before the gas, 1×1 k-points and 540 eV", "whole_molecule": {"shortest_distances_Å": {"its N to the face's H": 1.68}, "bader_charge_of_the_bound_molecule_e": 0.08, "binding_energy_eV": {"r²SCAN+rVV10": -0.84, "rev-vdW-DF2": -0.79, "optB88-vdW": -0.98, "HSE06-D3(BJ)": -0.88, "ωB97M-V": -0.82, "spread": "0.19 eV (23%)"}, "vibrations": "calculated", "desorption": {"log10_prefactor_per_second_at_250_C": 18.2, "log10_rate_constant_per_second": {"r²SCAN+rVV10": [9.3, 11.0, 12.2], "rev-vdW-DF2": [9.9, 11.5, 12.6], "optB88-vdW": [7.6, 9.7, 11.0], "HSE06-D3(BJ)": [8.8, 10.6, 11.8], "ωB97M-V": [9.5, 11.2, 12.3], "spread": [2.3, 1.8, 1.6]}}}, "fastest_reaction_by_r²SCAN+rVV10_at_250_C": {"equation": "O–H* + SiMe₃(NMe₂) → O–SiMe₃* + HNMe₂", "sort": "exchange of its NMe₂ with the face's O–H", "lengths_at_its_top_Å": {"O–H, parting": 1.65, "H–N, forming": 1.05, "Si–O, forming": 2.31}, "barrier_eV": {"r²SCAN+rVV10": 0.56, "rev-vdW-DF2": 0.52, "optB88-vdW": 0.49, "HSE06-D3(BJ)": 0.58, "ωB97M-V": 0.5, "spread": "0.09 eV (16%)"}, "top_eV": {"r²SCAN+rVV10": -0.28, "rev-vdW-DF2": -0.27, "optB88-vdW": -0.49, "HSE06-D3(BJ)": -0.3, "ωB97M-V": -0.32, "spread": "0.22 eV (79%)"}, "reaction_energy_with_the_by_product_in_the_gas_eV": {"r²SCAN+rVV10": -1.0, "rev-vdW-DF2": -0.93, "optB88-vdW": -1.06, "HSE06-D3(BJ)": -1.07, "ωB97M-V": -1.02, "spread": "0.14 eV (14%)"}, "desorption_barrier_of_the_by_product_eV": {"r²SCAN+rVV10": 0.41, "rev-vdW-DF2": 0.4, "optB88-vdW": 0.57, "HSE06-D3(BJ)": 0.46, "ωB97M-V": 0.45, "spread": "0.17 eV (41%)"}, "vibrations": "calculated", "log10_prefactor_per_second_at_250_C": 11.9}, "log10_rate_of_the_fastest_reaction_per_site_per_second": {"r²SCAN+rVV10": [0.6, 0.3, 0.0], "rev-vdW-DF2": [0.5, 0.2, 0.0], "optB88-vdW": [3.0, 2.2, 1.7], "HSE06-D3(BJ)": [0.8, 0.4, 0.2], "ωB97M-V": [1.1, 0.6, 0.4], "spread": [2.5, 2.0, 1.7]}}}, "inhibitor_layers": {"Ru(0001)": {"form": "a layer of SiC₅H₁₄N from SiMe₃(NMe₂), held by C–Ru and N–Ru bonds (SiMe₃(NMe₂) → SiC₅H₁₄N* + ½ H₂)", "molecules_in_the_cell": 3, "molecules_per_nm2": 1.9, "height_Å": 5.4, "bonds_to_the_face": {"C–Ru": {"for_each_molecule": 3.0, "mean_Å": 2.33}, "N–Ru": {"for_each_molecule": 1.0, "mean_Å": 2.34}}, "share_of_the_face_hidden_from_above": 0.8, "widest_opening_from_above_Å": 1.8, "widest_opening_with_one_missing_Å": 7.6, "energy_of_adding_the_first_eV": {"r²SCAN+rVV10": -1.65, "rev-vdW-DF2": -1.35, "optB88-vdW": -1.29, "spread": "0.36 eV (22%)"}, "loss_by_heat": {"equation": "C₅H₁₄NSi* → CH₂* + C₄H₁₂NSi*", "doubts": ["Only the scission of one of each molecule's Si–C bonds was searched. Its other bonds may part far sooner.", "Some of these results are doubtful; see the notes after them."], "top_eV": {"r²SCAN+rVV10": 0.25, "rev-vdW-DF2": 0.23, "optB88-vdW": 0.3, "spread": "0.07 eV (28%)"}, "reaction_energy_eV": {"r²SCAN+rVV10": -0.73, "rev-vdW-DF2": -0.68, "optB88-vdW": -0.59, "spread": "0.14 eV (19%)"}, "vibrations": "calculated and estimated", "log10_rate_of_crossing_its_top_per_molecule_per_second": {"r²SCAN+rVV10": [10.1, 10.6, 11.0], "rev-vdW-DF2": [10.3, 10.8, 11.1], "optB88-vdW": [9.4, 10.1, 10.5], "spread": [0.9, 0.7, 0.6]}, "notes_on_the_results": {"doubts": ["By r²SCAN+rVV10 at 250 °C its product mostly falls back, so its rate of crossing is an upper limit on its decomposing by this path.", "Another proposed path, which might be lower, came to nothing in DFT.", "In C₅H₁₄NSi* → CH₂* + C₄H₁₂NSi* nothing was followed to the gas. Its products were reached by no joined path, and may still lie far above their lowest places. So the molecule may decompose nearly as fast as it crosses that top.", "Its reaction energy is that of a lower form of the product, to which no way was calculated."]}}, "loss_by_H₂": {"equation": "C₅H₁₄NSi* + H₂ → SiMe₃(NMe₂) + H*", "doubts": ["Some of these results are doubtful; see the notes after them."], "top_eV": {"r²SCAN+rVV10": -0.13, "rev-vdW-DF2": 0.01, "optB88-vdW": 0.06, "spread": "0.19 eV (146%)"}, "reaction_energy_with_the_by_product_in_the_gas_eV": {"r²SCAN+rVV10": 0.61, "rev-vdW-DF2": 0.45, "optB88-vdW": 0.54, "spread": "0.16 eV (26%)"}, "vibrations": "calculated", "log10_rate_per_molecule_per_second": {"r²SCAN+rVV10": [-1.6, 2.5, 4.5], "rev-vdW-DF2": [1.6, 3.6, 3.9], "optB88-vdW": [2.0, 3.4, 3.5], "spread": [3.6, 1.1, 1.0]}, "notes_on_the_results": {"doubts": ["Its path passes through a minimum at -1.14 eV in r²SCAN+rVV10, and its rate includes the wait there, with another state's vibrations standing in for that minimum's.", "This is of H₂'s binding. The face has rearranged under the bound molecule, in that 2 of its Ru–C and 1 of its Ru–H bonds parted. The binding includes that, and no barrier to it was searched for.", "This is of H₂'s binding. The bound molecule has a bond far longer than in the gas (H–H, by 31%), so it's only loosely called whole.", "The layer is crowded, in that its weakest molecule gains 0.4 eV less than a lone one in r²SCAN+rVV10. Any one molecule's loss can relieve that, so a fast loss may only thin the layer."]}}}, "SiOCH": {"form": "a layer of SiC₃H₉ from SiMe₃(NMe₂), held by Si–O bonds, in place of some of the face's H (SiMe₃(NMe₂) + H* → SiC₃H₉* + C₂H₇N)", "doubts": ["Some of these results are doubtful; see the notes after them."], "molecules_in_the_cell": 1, "molecules_per_nm2": 0.7, "height_Å": 3.1, "bonds_to_the_face": {"Si–O": {"for_each_molecule": 1.0, "mean_Å": 1.65}}, "share_of_the_face_hidden_from_above": 0.2, "widest_opening_from_above_Å": 10.4, "face's_protons_left_in_the_cell": {"O–H": 1}, "energy_of_adding_the_first_eV": {"r²SCAN+rVV10": -1.0, "rev-vdW-DF2": -0.94, "optB88-vdW": -1.09, "HSE06-D3(BJ)": -1.1, "ωB97M-V": -1.03, "spread": "0.16 eV (16%)"}, "loss_by_H₂": {"equation": "C₃H₉Si* + H₂ → C₃H₁₀Si + H*", "top_eV": {"r²SCAN+rVV10": 2.55, "rev-vdW-DF2": 2.48, "optB88-vdW": 2.53, "HSE06-D3(BJ)": 2.57, "ωB97M-V": 2.67, "spread": "0.19 eV (7%)"}, "reaction_energy_with_the_by_product_in_the_gas_eV": {"r²SCAN+rVV10": 1.37, "rev-vdW-DF2": 1.31, "optB88-vdW": 1.5, "HSE06-D3(BJ)": 1.38, "ωB97M-V": 1.38, "spread": "0.19 eV (14%)"}, "vibrations": "calculated", "log10_rate_per_molecule_per_second": {"r²SCAN+rVV10": [-27.3, -21.4, -17.4], "rev-vdW-DF2": [-26.5, -20.7, -16.8], "optB88-vdW": [-27.1, -21.2, -17.2], "HSE06-D3(BJ)": [-27.5, -21.5, -17.5], "ωB97M-V": [-28.8, -22.6, -18.4], "spread": [2.3, 1.9, 1.6]}}, "notes_on_the_results": {"doubts": ["The layer that we call full hides 20% of the face, not counting the face's own groups, and has an opening 10.4 Å wide. One more molecule can be added, and only our criterion on its energy stops the layer there."]}}}, "precursor_on_a_full_layer": {"SiOCH": {"cell": "1.45 nm², with 121 atoms in the slab and its layer, 1×1 k-points and a cutoff of 540 eV", "not_searched": ["No attack on the inhibitor was searched, since none of the usual sorts suits it and this precursor.", "The clean face's reaction Ru(C₆H₆)(chd) → Ru(C₆H₆)* + chd, with further changes of bonds wasn't searched here.", "The clean face's reaction O–H* + Ru(C₆H₆)(chd) → O–Ru(chd)(C₆H₆·H)* wasn't searched here."], "whole_molecule": {"shortest_distances_Å": {"its H to the face's O": 2.37}, "height_of_its_Ru_above_the_undisturbed_layer's_highest_heavy_atom_Å": 0.4, "bader_charge_of_the_bound_molecule_e": 0.01, "binding_energy_eV": {"r²SCAN+rVV10": -0.63, "rev-vdW-DF2": -0.57, "optB88-vdW": -0.83, "HSE06-D3(BJ)": -0.74, "ωB97M-V": -0.72, "spread": "0.26 eV (41%)"}, "vibrations": "estimated", "desorption": {"log10_prefactor_per_second_at_250_C": 17.9, "log10_rate_constant_per_second": {"r²SCAN+rVV10": [11.7, 12.9, "at once"], "rev-vdW-DF2": [12.4, "at once", "at once"], "optB88-vdW": [9.3, 11.0, 12.1], "HSE06-D3(BJ)": [10.4, 11.9, 12.8], "ωB97M-V": [10.6, 12.0, 13.0], "spread": [3.1, null, null]}}}, "fastest_reaction_by_r²SCAN+rVV10_at_250_C": {"equation": "O–H* + Ru(C₆H₆)(chd) → O–Ru(C₆H₆)(chd·H)*", "doubts": ["Some of these results are doubtful; see the notes after them."], "sort": "addition of the face's O–H to its chd ligand and its Ru", "lengths_at_its_top_Å": {"O–H, parting": 1.15, "H–C, forming": 1.47, "Ru–O, forming": 2.18}, "vibrations": "estimated", "log10_prefactor_per_second_at_250_C": 12.2, "notes_on_the_results": {"doubts": ["By r²SCAN+rVV10 at 250 °C its product mostly falls back, so its rate rests on the assumed further step, and would be higher if that is quicker."]}}, "log10_rate_of_the_fastest_reaction_per_site_per_second": {"r²SCAN+rVV10": [-14.9, -14.9, -14.9], "rev-vdW-DF2": [-16.7, -16.4, -16.2], "optB88-vdW": [-11.8, -12.4, -12.8], "HSE06-D3(BJ)": [-15.8, -15.6, -15.5], "ωB97M-V": [-15.7, -13.9, -14.0], "spread": [4.9, 4.0, 3.4]}}}, "precursor_on_a_layer_with_one_molecule_missing": {"Ru(0001)": {"note": "These take the layer as given, though r²SCAN+rVV10 doesn't show it to stay at 150 or 250 or 350 °C.", "cell": "1.57 nm², with 142 atoms in the slab and its layer, 2×2 k-points and a cutoff of 510 eV", "not_searched": ["No further reaction was searched, since in the learned potential the precursor reacts freely with the face itself."], "whole_molecule": {"shortest_distances_Å": {"its C to the face's Ru": 2.19, "its Ru to the face's Ru": 2.4}, "height_of_its_Ru_above_the_undisturbed_layer's_highest_heavy_atom_Å": -2.5, "bader_charge_of_the_bound_molecule_e": -0.51, "binding_energy_eV": {"r²SCAN+rVV10": -1.98, "rev-vdW-DF2": -1.58, "optB88-vdW": -1.75, "spread": "0.40 eV (20%)"}, "vibrations": "estimated", "desorption": {"log10_prefactor_per_second_at_250_C": 19.1, "log10_rate_constant_per_second": {"r²SCAN+rVV10": [-4.2, 0.2, 3.3], "rev-vdW-DF2": [0.6, 4.1, 6.5], "optB88-vdW": [-1.4, 2.5, 5.2], "spread": [4.8, 3.9, 3.2]}}}, "fastest_reaction_by_r²SCAN+rVV10_at_250_C": {"equation": "Ru(C₆H₆)(chd) → C₁₂H₁₃Ru* + H*, by C–H scission", "sort": "scission of one of its C–H bonds", "lengths_at_its_top_Å": {"C–H, parting": 1.42}, "barrier_eV": {"r²SCAN+rVV10": 0.06, "rev-vdW-DF2": 0.06, "optB88-vdW": 0.1, "spread": "0.04 eV"}, "top_eV": {"r²SCAN+rVV10": -1.93, "rev-vdW-DF2": -1.52, "optB88-vdW": -1.65, "spread": "0.41 eV (21%)"}, "reaction_energy_eV": {"r²SCAN+rVV10": -2.34, "rev-vdW-DF2": -1.9, "optB88-vdW": -2.03, "spread": "0.44 eV (19%)"}, "vibrations": "estimated", "notes_on_the_results": {"doubts": ["Its own way in had a hump, which isn't counted, since in the learned potential another pose gets to the face more easily. No path between the two was searched."]}}, "log10_rate_of_the_fastest_reaction_per_site_per_second": {"r²SCAN+rVV10": [4.2, 4.2, 4.1], "rev-vdW-DF2": [4.2, 4.2, 4.1], "optB88-vdW": [4.2, 4.2, 4.1], "spread": [0.0, 0.0, 0.0]}}, "SiOCH": "The cell holds one molecule, so this is the clean surface."}, "comparison": {"about": "These are calculated steps on ideal slabs, and no forecast of whether or where a film grows, even where the methods agree. A rule that we built on such steps called 22 of 50 published cases of selective deposition rightly (44%), where always saying “no selectivity” gets 25. What follows comes from the same states as the rates above. The precursor's uptake is how often an empty site gains it for at least a second. Where the bound molecule stays that long, every collision is assumed to count, less any that a calculated saddle before that state turns back. Otherwise it's the collisions times the chance of its likeliest reaction that leaves its central atom there. It has a range where a product can fall back or carry that atom off, or where the whole molecule, if it ignored its neighbours, would fill most sites but leaves within a second, as the further step that uses that state up takes a second or no time. Where r²SCAN+rVV10 has a by-product leave within that second, its calculated exit is the further step, and gives no range. By our own criterion the inhibitor stays where a lone molecule takes the layer's form within 100 s at 100 Pa, and then can't return to the gas within a second. A form that loses an H to a metal, or an acidic one to a bare metallic nitride's N or a metal's adsorbed O (whose hop to the metal is assumed), stays instead unless it's over 0.2 eV uphill in free energy, with that H adsorbed or gone as H₂ at 0.1 Pa, and always where we lack the H's energy. The layer is then taken to be complete, unless heat removes one of its molecules, or takes one over the top of a scission on a metal (other than a β hydrogen's), within a second, which may only thin it, and the precursor then has no rate. Nor has it where a form that wouldn't last crosses such a top, or loses one of two fragments other than H, sooner than it returns to the gas. Otherwise, where no form stays the surface is taken to be clean, though a few molecules may still break there, and where only another form does, whose layer wasn't calculated, the precursor has no rate. A layer is full by our own cut-off on what a further molecule gains, and a missing molecule's site is as it was before the inhibitor came. Further bonds, cross-links and reactions of a molecule's leftover ligands are left out, and only a few sorts of loss were searched. A form that has given off a by-product is assumed not to return, though on a hydroxylated oxide it might, by taking a neighbouring OH's proton.", "the_inhibitor's_fate": {"Ru(0001)": {"note": "These leave out a possible way of decomposing, which wasn't searched.", "r²SCAN+rVV10": ["thins or decomposes", "thins or decomposes", "thins or decomposes"], "rev-vdW-DF2": ["thins or decomposes", "thins or decomposes", "thins or decomposes"], "optB88-vdW": ["thins or decomposes", "thins or decomposes", "thins or decomposes"]}, "SiOCH": {"note": "These leave out its decomposition, which has no calculated rate.", "r²SCAN+rVV10": ["stays", "stays", "stays"], "rev-vdW-DF2": ["stays", "stays", "stays"], "optB88-vdW": ["stays", "stays", "stays"], "HSE06-D3(BJ)": ["stays", "stays", "stays"], "ωB97M-V": ["stays", "stays", "stays"]}}, "log10_of_the_precursor's_uptake_on_Ru(0001)_over_that_on_SiOCH": {"without the inhibitor": {"r²SCAN+rVV10": ["9.9 to 12.4", "9.2 to 13.8", "8.8 to 14.7"], "rev-vdW-DF2": ["11.1 to 14.4", "10.2 to 15.4", "9.6 to 16.1"], "optB88-vdW": ["7.2 to 10.0", "7.1 to 11.8", "6.9 to 13.1"], "spread": [4.4, 3.6, 3.0]}}, "at_250_C": {"the inhibitor": "By r²SCAN+rVV10, on Ru(0001) the inhibitor thins or decomposes, and on SiOCH it stays. On Ru(0001) heat breaks up a better-held molecule of the layer in very roughly 10^-11 s (C₅H₁₄NSi* → CH₂* + C₄H₁₂NSi*, -0.7 eV), though its fragments may rejoin. What that leaves can differ from the calculated gap. On Ru(0001) H₂ removes a better-held molecule of the layer in about 10^-3 s (C₅H₁₄NSi* + H₂ → SiMe₃(NMe₂) + H*, +0.6 eV), which may only thin it, as it's crowded. What that leaves can differ from the calculated gap. On SiOCH one more molecule would still lower the free energy, by about 0.4 eV, so a real layer may be denser, and may block better. On SiOCH the layer that we call full hides only 20% of the face, not counting any groups of the face's own. On SiOCH no rate is given for the layer's loss by heat.", "without the inhibitor": "By r²SCAN+rVV10, on Ru(0001) the precursor binds by 4.0 eV and stays, and is assumed to be taken up at every collision, which is an upper limit, as any barrier on its way in is left out. On Ru(0001) its bound state already has a bond far longer than in the gas, and so is partly reacted. On SiOCH the precursor is taken up by reacting (O–H* + Ru(C₆H₆)(chd) → O–Ru(C₆H₆)(chd·H)*), at about 10^-10 s⁻¹, or at about 10^-5 s⁻¹ if that product, which can fall back, is used up at once. On SiOCH that reaction may have an easier way than the one that is given, so the rate may be too low. Its calculated uptake is at least tenfold faster on Ru(0001) by all 3 methods."}}, "run_times": {"about": "Measured hours of all the calculations that this pair draws on, most of which other records share. A card is a GPU.", "programs": ["dft", "dft", "PET-MAD-S 1.6.0", "dft-python", "simple-dftd3 1.7"], "r²SCAN+rVV10": {"core_hours": 2177.6, "card_hours": 0.68}, "rev-vdW-DF2": {"core_hours": 184.67}, "optB88-vdW": {"core_hours": 188.81}, "HSE06-D3(BJ)": {"core_hours": 5.42, "card_hours": 0.15}, "ωB97M-V": {"core_hours": 21.31, "card_hours": 0.34}, "searches, and other runs": {"core_hours": 632.02, "card_hours": 0.28}}}